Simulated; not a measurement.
{"formula": "Fe4Al13", "space_group": "C2/m", "property": "magnetic moments under pressure", "method": {"name": "r²SCAN, from cells of slightly less and more volume with the shape and atoms relaxed, at 0 K", "program": "dft", "known_error": "In our tests of r²SCAN on three strongly magnetic metals, the net moment's fall with pressure was within 12% of the measured one in two of them, but three times too small in YFe₂, and in 29 crystals whose d ln m/d ln V was 1 or more, another meta-GGA found no magnetic order in half, and typically differed by a factor of two in the rest."}, "notes": ["The remaining notes are on the crystal's structure and ground state.", "r²SCAN can give a metal moments that are too large, or that the real one lacks, and can choose the wrong order."], "caution": "The crystal's structure or ground state is in some doubt; see the notes after the results.", "structure": {"cell": {"a": 15.318, "b": 8, "c": 12.318, "beta": 107.78}, "sites": [["Fe", "4i", 0.0967, 0, 0.5144], ["Fe", "4i", 0.098, 0, 0.8764], ["Fe", "4i", 0.4091, 0, 0.512], ["Fe", "4i", 0.4153, 0, 0.118], ["Fe", "8j", 0.1805, 0.2942, 0.2233], ["Al", "2a", 0, 0, 0], ["Al", "4h", 0, 0.251, 0.5], ["Al", "4i", 0.0207, 0, 0.671], ["Al", "4i", 0.1743, 0, 0.2186], ["Al", "4i", 0.1945, 0, 0.7287], ["Al", "4i", 0.2599, 0, 0.5441], ["Al", "4i", 0.2629, 0, 0.9637], ["Al", "4i", 0.415, 0, 0.7135], ["Al", "4i", 0.4259, 0, 0.9202], ["Al", "4i", 0.4338, 0, 0.3265], ["Al", "8j", 0.0072, 0.2342, 0.1688], ["Al", "8j", 0.1318, 0.2134, 0.3907], ["Al", "8j", 0.1376, 0.2185, 0.0225], ["Al", "8j", 0.1779, 0.2794, 0.8352], ["Al", "8j", 0.1854, 0.2828, 0.6113]], "relaxed_in": "r²SCAN", "starting_structure": "a calculated one from the Materials Project"}, "values": {"log_moment_slope_with_log_volume": 6.38, "hydrostatic_bulk_modulus_GPa": 127}, "ground_state": {"method": "r²SCAN", "program": "dft", "energy_above_hull_meV_per_atom": 0, "magnetic_order": "antiferromagnetic", "kind_of_order_is_decided_in_this_method": false}, "notes_on_the_results": {"notes": ["With 2% less and more volume (steps of 0.02 in ln V), and the shape and atoms relaxed, in the same magnetic order, the pressure changes by +2.65 and −2.42 GPa, which is a bulk modulus of 127 GPa. Each 1% of volume changes a by 0.29%, b by 0.38% and c by 0.34%, and the angles too.", "The integral of the spin density's size, which is 0.15 μB per atom, changes by −12.27% when squeezed and by +13.23% when stretched, so d ln m/d ln V is 6.38.", "The remaining notes are on the crystal's structure and ground state.", "The magnetic order is undecided, since the lowest states are too close to rank with confidence."]}, "run_times": {"this_property": ["r²SCAN relaxation in a fixed cell, 7 runs (102 atoms, 80 k-points, spin-polarised): from 7.5 min (3 steps) to 11 min (5 steps) on 16 vCPUs (AMD EPYC), summing to 62 min."]}}